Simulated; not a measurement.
{"formula": "Fe2CrGa", "space_group": "Fm-3m", "property": "magnetic ground state among collinear orders", "method": {"name": "r²SCAN", "program": "dft", "known_error": "On metals of V to Ni other than oxides and halides in our tests, it told rightly whether a magnet has a net moment or is an antiferromagnet in 82 of 96, made strong magnets' net moments 14% too large on average, and gave moments to 13 of 22 that have no magnetic order. Its competing phases and elements may have used any of our builds. Put on one zero, their energies agreed within 0.13 meV per atom in nine of ten, but about one magnetic run in fifty ended in another state."}, "notes": ["The moments are spins alone, and a site's is that within a sphere whose radius is about 0.4 of its atom's shortest bond.", "r²SCAN puts the magnetic metals Cr, Fe and Co too low in energy beside many of their compounds, so one that has been made can seem unstable, most of all where that element is among its competing phases.", "Plain r²SCAN's moments in the antiferromagnetic metals that we tested were about right where the measured ones are large, but 1 to 2 μB too high where those are about 2 μB or less. Plain r²SCAN also gives moments, small or large, to many metals that have no magnetic order."], "caution": "Some of these results are doubtful; see the notes after them.", "values": {"magnetic_order": "antiferromagnetic", "kind_of_order_is_decided_in_this_method": true, "net_moment_μB_per_formula_unit": 0.0, "site_moments_μB": {"Fe": [2.53, -2.53], "Cr": [1.43, -1.43]}, "list_of_orders": [{"order": "the ground state's order (spins opposed in half of the Cr–Fe pairs at 2.55 Å and 1/3 of the Fe–Fe pairs at 2.94 Å)", "energy_meV_per_magnetic_atom": -96}, {"order": "Cr opposed to Fe (spins opposed in all of the Cr–Fe pairs at 2.55 Å and none of the Fe–Fe pairs at 2.94 Å) (2.8 μB on Cr)", "energy_meV_per_magnetic_atom": 0}, {"order": "spins opposed in half of the Cr–Fe pairs at 2.55 Å and 2/3 of the Fe–Fe pairs at 2.94 Å (2.0 μB on Cr)", "energy_meV_per_magnetic_atom": 26}]}, "measured": ["Measured: saturation moment per atom 0.65 μB (L2_1)."], "structure": {"cell": {"a": 5.802}, "sites": [["Fe", "8c", 0.25, 0.25, 0.25], ["Cr", "4a", 0, 0, 0], ["Ga", "4b", 0.5, 0.5, 0.5]], "relaxed_in": "r²SCAN", "starting_structure": "a calculated one from the Alexandria database"}, "ground_state": {"method": "r²SCAN", "program": "dft", "energy_above_hull_meV_per_atom": 189}, "notes_on_the_results": {"notes": ["By their coarse meshes of k-points, the list's energies can be several meV off.", "Spins are opposed in half of the Cr–Fe pairs at 2.51 Å and in 1/3 of the Fe–Fe pairs at 2.90 Å. The spins form (100) layers 1.5 Å apart, two up and two down.", "This is the lowest state found from eight collinear starts. The list's distances and energies, per Fe or Cr atom, are from rougher runs with fewer k-points, on the structure relaxed from parallel spins. With the two compared states relaxed and with the full k-points, this state lies 129 meV per Fe or Cr atom below the state that parallel spins led to. Some spins of a parallel start turned over by themselves, so there is no relaxed parallel state to compare with. The list leaves out further states, from +42 up.", "In its magnetic order, a distortion strains the crystal by up to 2.3% and shifts atoms by up to 0.07 Å, which is averaged out in the structure that is given."]}}